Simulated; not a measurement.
{"formula": "Gd3InS6", "space_group": "Pnnm", "property": "relaxed structure and formation energy", "method": {"name": "r²SCAN", "program": "dft", "known_error": "On compounds other than oxides and halides in our tests, it missed measured formation enthalpies by 0.06 eV per atom and volumes by 1.6% on average. Its competing phases and elements may have used any of our builds. Put on one zero, their energies agreed within 0.13 meV per atom in nine of ten, but about one magnetic run in fifty ended in another state."}, "notes": ["The hull is built from a list of measured and predicted phases of these elements, in the same method. Most of those were relaxed by a learned potential and then loosely by DFT, which in a few left the potential's cell as it was.", "A label such as Gd1 counts that element's sites, in the structure's order.", "Our list of phases has no other structure of this formula, so none was compared.", "The gap in r²SCAN is typically 20 to 30% too narrow, by our tests.", "r²SCAN can choose the wrong magnetic order, or give one to a crystal that really has none."], "structure": {"cell": {"a": 13.612, "b": 16.549, "c": 3.884}, "sites": [["Gd", "4g", 0.2481, 0.1067, 0], ["Gd", "4g", 0.311, 0.8541, 0], ["Gd", "4g", 0.4602, 0.2763, 0], ["In", "2a", 0, 0, 0], ["In", "2c", 0, 0.5, 0], ["S", "4g", 0.1114, 0.2536, 0], ["S", "4g", 0.1122, 0.8837, 0], ["S", "4g", 0.1822, 0.7129, 0], ["S", "4g", 0.1909, 0.4797, 0], ["S", "4g", 0.4048, 0.585, 0], ["S", "4g", 0.4799, 0.1041, 0]], "relaxed_in": "r²SCAN", "before_relaxation": {"source": "a calculated one from the Materials Project", "space_group": "P2_12_12", "cell": {"a": 13.599, "b": 16.714, "c": 3.929}, "sites": [["Gd", "4c", 0.0363, 0.2229, 0.2468], ["Gd", "4c", 0.1906, 0.6432, 0.25], ["Gd", "4c", 0.2471, 0.3896, 0.2375], ["In", "2a", 0, 0, 0.8923], ["In", "2b", 0, 0.5, 0.7471], ["S", "4c", 0.0207, 0.395, 0.2471], ["S", "4c", 0.1028, 0.908, 0.269], ["S", "4c", 0.1077, 0.1143, 0.748], ["S", "4c", 0.1145, 0.7435, 0.7508], ["S", "4c", 0.1785, 0.2829, 0.741], ["S", "4c", 0.1921, 0.5191, 0.7492]]}}, "values": {"formation_energy_eV_per_atom": -1.966, "energy_above_hull_meV_per_atom": 0, "cohesive_energy_eV_per_atom": 5.18, "band_gap_eV": 1.38, "gap_is_direct": true, "least_direct_gap_eV": 1.38, "density_g_per_cm3": 5.91, "volume_Å3_per_atom": 21.87, "magnetic_order": "antiferromagnetic", "kind_of_order_is_decided_in_this_method": true, "net_moment_μB_per_formula_unit": 0.0, "dimensions_of_bonding": 3, "is_polar": false, "nearest_neighbours_Å": {"In–S": 2.46, "Gd–S": 2.75}, "neighbours": {"Gd1": "8 S at 2.79 to 3.16 Å", "Gd2": "7 S at 2.75 to 2.93 Å", "Gd3": "8 S at 2.81 to 2.94 Å", "In1 and In2": "6 S at 2.46 to 2.73 Å", "S1 and S3": "5 Gd at 2.77 to 3.06 Å", "S2": "1 In at 2.46 Å and 3 Gd (1 at 2.75 and 2 at 2.81 Å)", "S4": "1 In at 2.62 Å and 4 Gd (2 at 2.85 and 2 at 2.98 Å)", "S5 and S6": "2 In at 2.61 to 2.73 Å and 3 Gd at 2.86 to 3.16 Å"}, "shortest_distances_of_other_pairs_Å": {"Gd–Gd": 3.79, "Gd–In": 3.81, "In–In": 3.88}, "lowest_mixture_of_other_formulas": [{"formula": "Gd2S3", "space_group": "Pnma", "share_of_atoms": 0.75, "formation_energy_eV_per_atom": -2.356, "structure_is_from": "the Materials Project"}, {"formula": "In2S3", "space_group": "I4_1/amd", "share_of_atoms": 0.25, "formation_energy_eV_per_atom": -0.767, "structure_is_from": "the Materials Project"}], "energy_above_that_mixture_meV_per_atom": -7}, "notes_on_the_results": {"notes": ["DFT reaches this structure both by itself and after a learned potential has taken the relaxation's first steps. No distortion of lower symmetry was looked for, except any that an order of spins or orbitals brings, so the crystal may be unstable against one.", "The crystal's relaxation began in space group P2_12_12 with 40 atoms in the primitive cell, and ended within 0.03 Å of the higher symmetry of space group Pnnm.", "Through its 8 S, Gd1 shares faces with 3 Gd, edges with 5 Gd and 3 In, and corners with 5 Gd and 2 In. Through its 7 S, Gd2 shares a face with 1 Gd, edges with 7 Gd and 2 In, and corners with 5 Gd and 1 In. Through its 8 S, Gd3 shares faces with 4 Gd, edges with 4 Gd and 2 In, and corners with 4 Gd and 2 In. Through its 6 S, In1 shares edges with 6 Gd and 2 In, and corners with 6 Gd. Through its 6 S, In2 shares edges with 8 Gd and 2 In, and corners with 4 Gd.", "The formation energy is relative to ferromagnetic hcp Gd, tetragonal In and orthorhombic S₈.", "The relaxed crystal is itself among the listed phases, one from the Materials Project, and the Materials Project or the COD lists a sample in that entry's space group, which needn't be the relaxed crystal's.", "The band gap is direct, at Γ."]}, "run_times": {"relaxation_and_ground_state": ["The learned potential PET-OMat, first guess at the structure, which DFT may not use (40 atoms): 13 s on 4 vCPUs (AMD EPYC).", "r²SCAN single point, 2 runs (40 atoms, 12 k-points, spin-polarised): 3.0 to 3.8 min each on 4 vCPUs.", "r²SCAN relaxation, 4 runs (40 atoms, spin-polarised): from 57 s (12 k-points, 6 steps) to 94 s (60 k-points, 2 steps) on 16 vCPUs (AMD EPYC), summing to 4.9 min.", "r²SCAN relaxation, 4 runs (40 atoms, spin-polarised): from 3.0 min (8 k-points, 7 steps) to 6.2 min (12 k-points, 4 steps) on 4 vCPUs, summing to 17 min.", "r²SCAN relaxation (40 atoms, 60 k-points, spin-polarised, 2 steps): 6 s on one H100 GPU.", "r²SCAN single point, 60 runs (spin-polarised, light settings): from 15 s (40 atoms, 12 k-points) to 65 s (80 atoms, 6 k-points) on 16 vCPUs, summing to 22 min.", "r²SCAN relaxation, 3 runs (40 atoms, spin-polarised): from 51 s (12 k-points, 5 steps) to 2.0 min (56 k-points, 2 steps) on 16 vCPUs (AMD EPYC), summing to 3.7 min.", "r²SCAN single point with band energies (40 atoms, 60 k-points, bands at 43 k-points, spin-polarised): 1.9 min on 16 vCPUs (AMD EPYC).", "r²SCAN single point with band energies (40 atoms, 60 k-points, bands at 18 k-points, spin-polarised): 7 s on one H100 GPU.", "Together these used 10 vCPU-hours and 13 s of an H100."]}}